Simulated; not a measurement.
{"formula": "RbSrHgBr5", "space_group": "C2/c", "property": "orbital make-up of the electronic states", "method": {"name": "r²SCAN+rVV10, with Löwdin's projections of the states", "program": "our DFT code", "known_error": "In our tests on 61 crystals, our DFT code and VASP agreed within 0.05 eV on a centre and 1 point on a share nine times in ten, but another choice of orbitals often changes a share by 10 to 60% of itself, and typically moves a centre by 0.1 eV, or by 0.3 for an early metal's d and 0.7 for a metal's p."}, "notes": ["Our DFT code projects the states on free atoms' orbitals, made orthogonal by Löwdin's method, and our own script averages over energy, so counts and shares are approximate.", "A shell's centre is the mean energy of the middle 80% of its filled states, over all its element's atoms, and its marks are the means around their 10% and 90% points. Its count includes its share of the bonds, so a formally empty shell has one too.", "Energies are from the valence-band top, and states are counted down to −17 eV. A shell may have gaps between its marks, so its centre is a mean and needn't be a level. Weight in a distant band can pull a mark far out, and the centre too.", "The shares of the highest filled and the lowest empty state are means over any states that are degenerate with them. Those within 0.3 eV can differ, since a flatter band nearby can outweigh that state.", "The empty d shell of Sr is projected on for the shares, and not for the counts.", "The d shell of Sr is wide enough to take in part of the neighbours' states, so its weight in the filled states can be too high.", "These states are calculated without spin–orbit coupling, which would split Br 4p, Hg 5d and Rb 4p.", "The remaining notes are on the crystal's structure and ground state.", "The gap of a halide in r²SCAN+rVV10 is typically 25 to 35% too narrow, by our tests."], "caution": "Some of these results are doubtful; see the notes after them.", "values": {"filled_shells": {"Rb 4p": {"electrons_per_atom": 6.0, "centre_eV": -9.04, "lower_mark_eV": -9.1, "upper_mark_eV": -9.0}, "Hg 5d": {"electrons_per_atom": 10.0, "centre_eV": -5.34, "lower_mark_eV": -5.5, "upper_mark_eV": -4.0}, "Br 4p": {"electrons_per_atom": 5.7, "centre_eV": -1.01, "lower_mark_eV": -2.5, "upper_mark_eV": -0.3}}, "shares_within_0.3_eV_of_the_valence_band_top_percent": {"Br 4p": 94, "Hg 5d": 3, "Sr 4d": 1, "the rest": 1}, "shares_within_0.3_eV_of_the_conduction_band_bottom_percent": {"Br 4p": 30, "Sr 4d": 4, "the rest": 66}, "shares_of_the_highest_filled_state_percent": {"Br 4p": 96, "Hg 5d": 3, "the rest": 1}, "shares_of_the_lowest_empty_state_percent": {"Br 4p": 25, "Sr 4d": 5, "the rest": 70}}, "structure": {"cell": {"a": 9.613, "b": 12.911, "c": 10.535, "beta": 112.3}, "sites": [["Rb", "4e", 0, 0.3555, 0.25], ["Sr", "4a", 0, 0, 0], ["Hg", "4e", 0, 0.6824, 0.25], ["Br", "4e", 0, 0.0974, 0.25], ["Br", "8f", 0.1307, 0.2135, 0.6123], ["Br", "8f", 0.1764, 0.435, 0.9578]], "relaxed_in": "r²SCAN+rVV10", "starting_structure": "a calculated one from the Alexandria database"}, "ground_state": {"method": "r²SCAN+rVV10", "program": "our DFT code", "energy_above_hull_meV_per_atom": 69, "magnetic_order": "none"}, "notes_on_the_results": {"notes": ["The highest energy at which Rb 4p holds most of the states is −8.98 eV, and the next band begins 3.45 eV above that.", "The rest of the states lies in shells that aren't named, such as most elements' outer s, or in no orbital, as between the atoms. At the conduction-band bottom it is so large that the named shells are a poor description. Most metals' empty p shells aren't projected on, so their neighbours' counts and shares take in part of that weight."]}, "run_times": {"this_property": ["Our DFT code, r²SCAN+rVV10 single point with density of states, 2 runs (16 atoms, 48 k-points, 384-point k-mesh for the density of states): 27 to 64 s each on 16 vCPUs.", "Of these, the runs added for the analysis of the shells (methods run: r²SCAN+rVV10) used 17 vCPU-minutes.", "Of these, the runs added for the analysis of the band edges (methods run: r²SCAN+rVV10) used 7.2 vCPU-minutes.", "A calculation may also rest on runs that weren't added for it."]}}